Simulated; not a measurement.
{"formula": "Pt6GaSn", "space_group": "P4/mmm", "property": "Mössbauer parameters", "of": {"nucleus": "119Sn"}, "method": {"name": "r²SCAN", "program": "dft", "known_error": "In our tests its isomer shifts missed 27 measured ones by 0.12 mm/s on average, and its splittings were typically a quarter off, and too large for tin(II)."}, "notes": ["The parameters are for atoms at rest. Velocities are for the γ ray of 23.87 keV. The splitting has the sign of eQVzz, for the excited level's tabulated quadrupole moment Q of −132 mb (Stone, IAEA, INDC(NDS)-0833, 2021).", "The isomer shift is against CaSnO₃ or SnO₂, from the density at the nucleus by a straight line that is fitted to the measured shifts of 27 sites. How well it ranks similar crystals hasn't been tested.", "Spin–orbit coupling is left out, which can move the gradients at and beside Pt and Sn. In our tests it moved some heavy elements' by next to nothing, and Bi's in Bi₂Se₃ by over half."], "caution": "The crystal's structure or ground state is in some doubt; see the notes after the results.", "structure": {"cell": {"a": 3.969, "c": 7.929}, "sites": [["Pt", "1a", 0, 0, 0], ["Pt", "1b", 0, 0, 0.5], ["Pt", "4i", 0, 0.5, 0.2411], ["Ga", "1c", 0.5, 0.5, 0], ["Sn", "1d", 0.5, 0.5, 0.5]], "relaxed_in": "r²SCAN", "starting_structure": "a calculated one from the Alexandria database"}, "values": {"sites": {"Sn": {"isomer_shift_mm_per_s": 1.47, "quadrupole_splitting_mm_per_s": -0.15, "Vzz_1e21_V_per_m2": 1.83, "asymmetry": 0, "Vzz_axis": "along c"}}}, "ground_state": {"method": "r²SCAN", "program": "dft", "energy_above_hull_meV_per_atom": 3, "magnetic_order": "none"}, "notes_on_the_results": {"notes": ["By Löwdin's projections, Sn's valence shell holds 1.46 s and 2.56 p electrons, of which the p orbital along the axis of Vzz holds 0.84 electrons, and the two across it 0.86 each on average. These counts move charge from anions to cations, so they compare only between sites with like neighbours, and to about 0.03 electron. In our tests an imbalance of under 0.2 electron followed the gradient poorly. In a few test crystals an s electron was worth about +3.6 mm/s of shift, and a p electron −0.4.", "The remaining notes are on the crystal's structure and ground state.", "Learned potentials relaxed some other structures of this formula and put them higher, and DFT didn't calculate them, so one may still be lower."]}, "run_times": {"this_property": ["r²SCAN single point with electric field gradients (8 atoms, 3,150 k-points): 16 s on 16 vCPUs (AMD EPYC).", "r²SCAN single point with electric field gradients (8 atoms, 1,536 k-points): 26 s on 4 vCPUs (AMD EPYC).", "r²SCAN single point (8 atoms, 810 k-points): 29 s on 4 vCPUs (AMD EPYC).", "Together these used 7.9 vCPU-minutes."]}}